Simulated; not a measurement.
{"formula": "YVFe10Co", "space_group": "Imm2", "property": "electric field gradients and quadrupole couplings", "method": {"name": "r²SCAN", "program": "dft", "known_error": "In our tests on 74 crystals, none a known magnet or with a U, 83 quadrupole couplings lay typically 10% from the measured ones, but small ones can be far off, and in four salts with nearly degenerate d orbitals Fe's Mössbauer splittings were mostly 1.6 to 3 times too large."}, "notes": ["The gradients are for atoms at rest. Vzz is the tensor's principal value of largest size. A coupling is the size of eQVzz/h, for the isotope's tabulated quadrupole moment Q (Stone, IAEA, INDC(NDS)-0833, 2021). A site's number counts its element's sites in the structure's order.", "The gradients are those of the magnetic state, whose order, uneven filling of the orbitals or slight distortion can give a site a gradient or an asymmetry that the structure's symmetry forbids. Where it makes a site's atoms differ, the largest is given. An NQR line leaves out the hyperfine field of that order, which would split it.", "The remaining notes are on the crystal's structure and ground state.", "r²SCAN puts the magnetic metals Cr, Fe and Co too low in energy beside many of their compounds, so one that has been made can seem unstable, most of all where that element is among its competing phases.", "r²SCAN can give a metal moments that are too large, or that the real one lacks, and can choose the wrong order."], "caution": "Some of these results are doubtful; see the notes after them.", "structure": {"cell": {"a": 4.81, "b": 8.322, "c": 8.576}, "sites": [["Y", "2a", 0, 0, 0], ["V", "2a", 0, 0, 0.3706], ["Fe", "2a", 0, 0, 0.6422], ["Fe", "2b", 0, 0.5, 0.7361], ["Fe", "4d", 0, 0.294, 0.5081], ["Fe", "4d", 0, 0.3565, 0.0069], ["Fe", "8e", 0.2509, 0.2532, 0.2551], ["Co", "2b", 0, 0.5, 0.2727]], "relaxed_in": "r²SCAN", "starting_structure": "a calculated one, made by putting other elements into a structure from the Materials Project or the Crystallography Open Database and relaxing it with the learned potential PET-OMat"}, "values": {"sites": {"Y": {"Vzz_1e21_V_per_m2": 2.44, "asymmetry": 0.25}, "V": {"Vzz_1e21_V_per_m2": -2.34, "asymmetry": 0.32, "Vzz_axis": "along b", "isotope": "51V", "quadrupole_coupling_size_MHz": 2.94, "highest_NQR_line_MHz": 0.624}, "Fe1": {"Vzz_1e21_V_per_m2": -3.82, "asymmetry": 0.19}, "Fe2": {"Vzz_1e21_V_per_m2": -5.43, "asymmetry": 0.46}, "Fe3": {"Vzz_1e21_V_per_m2": -6.31, "asymmetry": 0.65}, "Fe4": {"Vzz_1e21_V_per_m2": 3.35, "asymmetry": 0.36}, "Fe5": {"Vzz_1e21_V_per_m2": -4.11, "asymmetry": 0.83}, "Co": {"Vzz_1e21_V_per_m2": -3.6, "asymmetry": 0.38, "isotope": "59Co", "quadrupole_coupling_size_MHz": 36.6, "highest_NQR_line_MHz": 7.72}}}, "ground_state": {"method": "r²SCAN", "program": "dft", "energy_above_hull_meV_per_atom": 38, "magnetic_order": "ferrimagnetic"}, "notes_on_the_results": {"notes": ["By Löwdin's projections, V's d orbitals hold 3.88 electrons, and dxy + dx²−y² − (dxz + dyz)/2 − dz² is −0.01, with z along the axis of Vzz. These counts move charge from anions to cations, so they compare only between sites with like neighbours, and to about 0.03 electron. A positive imbalance makes Vzz more positive, but uneven p orbitals, which aren't counted, often outweigh it.", "At Y, Fe1, Fe2, Fe3, Fe4, Fe5 and Co, a coarser mesh of k-points may change the gradient by up to a quarter, or by 0.04 × 10²¹ V/m² where it is small.", "Where the asymmetry is near 1, Vzz's sign and axis say little."]}, "run_times": {"this_property": ["r²SCAN single point with electric field gradients, 2 runs (13 atoms, spin-polarised): 83 s (500 k-points) and 3.5 min (1,215 k-points) on 16 vCPUs (AMD EPYC).", "r²SCAN single point (13 atoms, 500 k-points, spin-polarised): 1.7 min on 16 vCPUs (AMD EPYC).", "Together these used 1.8 vCPU-hours."]}}